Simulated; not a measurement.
{"formula": "LaPt4Cu", "space_group": "P-6m2", "property": "relaxed structure and formation energy", "method": {"name": "r²SCAN", "program": "our DFT code", "known_error": "On alloys and other crystals with few anions or none in our tests, it missed measured formation enthalpies by 0.05 eV per atom and volumes by 1.5% on average. Its competing phases and elements may have used any of our builds. Put on one zero, their energies agreed within 0.13 meV per atom in nine of ten, but about one magnetic run in fifty ended in another state."}, "notes": ["A learned potential took the relaxation's first steps, and DFT finished it. No distortion of lower symmetry was looked for, except any that an order of spins or orbitals brings, so the crystal may be unstable against one.", "The values with spin–orbit coupling rest on a further run, with no atom moved. All the others leave it out. In our tests on six compounds, our DFT code and VASP differed by 0.01 eV per atom on average in the coupling's effect on the formation energy.", "The hull is built from a list of measured and predicted phases of these elements, in the same method. Most of those were relaxed by a learned potential and then loosely by DFT, which in a few left the potential's cell as it was.", "In our tests the cohesive energies of 22 transition metals missed by 0.4 eV per atom on average, and a compound carries its elements' errors in proportion.", "The states at the Fermi level are averaged over about 0.1 eV.", "A label such as Pt1 counts that element's sites, in the structure's order.", "The formation energy is relative to double hcp La, fcc Pt and fcc Cu.", "Our list of phases has no other structure of this formula, so none was compared."], "structure": {"cell": {"a": 5.402, "c": 4.3}, "sites": [["La", "1a", 0, 0, 0], ["Pt", "1c", "1/3", "2/3", 0], ["Pt", "3k", 0.5028, 0.4972, 0.5], ["Cu", "1e", "2/3", "1/3", 0]], "relaxed_in": "r²SCAN", "before_relaxation": {"source": "a guess, made by putting other elements into another crystal's structure, and relaxing or resizing it with learned potentials", "space_group": "P-6m2", "cell": {"a": 5.402, "c": 4.296}, "sites": [["La", "1a", 0, 0, 0], ["Pt", "1c", "1/3", "2/3", 0], ["Pt", "3k", 0.5027, 0.4973, 0.5], ["Cu", "1e", "2/3", "1/3", 0]]}}, "values": {"formation_energy_eV_per_atom": -0.775, "energy_above_hull_meV_per_atom": 14, "cohesive_energy_eV_per_atom": 5.87, "band_gap_eV": 0.0, "states_at_fermi_level_per_eV_per_atom": 0.83, "unenhanced_sommerfeld_coefficient_mJ_per_K2_per_mol_of_atoms": 1.95, "density_g_per_cm3": 15.02, "volume_Å3_per_atom": 18.11, "magnetic_order": "none", "formation_energy_with_spin_orbit_eV_per_atom": -0.755, "band_gap_with_spin_orbit_eV": 0.0, "states_at_fermi_level_with_spin_orbit_per_eV_per_atom": 0.76, "dimensions_of_bonding": 3, "is_polar": false, "nearest_neighbours_Å": {"Pt–Cu": 2.64, "Pt–Pt": 2.66, "La–Pt": 3.12}, "neighbours": {"La": "15 Pt (3 at 3.12 and 12 at 3.45 Å) and 3 Cu at 3.12 Å", "Pt1": "6 Pt at 2.67 Å, 3 La at 3.12 Å and 3 Cu at 3.12 Å", "Pt2": "2 Cu at 2.64 Å, 6 Pt (2 at 2.66, 2 at 2.67 and 2 at 2.75 Å) and 4 La at 3.45 Å [icosahedron]", "Cu": "9 Pt (6 at 2.64 and 3 at 3.12 Å) and 3 La at 3.12 Å"}, "lowest_mixture_of_other_formulas": [{"formula": "LaPt5", "space_group": "P6/mmm", "share_of_atoms": 0.5, "formation_energy_eV_per_atom": -0.83, "structure_is_from": "the Materials Project"}, {"formula": "LaPt3Cu2", "space_group": "P6/mmm", "share_of_atoms": 0.5, "formation_energy_eV_per_atom": -0.747, "structure_is_by_analogy": true}], "energy_above_that_mixture_meV_per_atom": 14}, "notes_on_the_results": {"notes": ["The relaxed crystal is itself among the listed phases, one built by analogy with a form of LaNi₄Cu.", "No lower state came from starting with parallel or opposed spins."]}, "run_times": {"relaxation_and_ground_state": ["The learned potential PET-MAD, first guess at the structure, which DFT may not use (6 atoms): 9 s on 4 vCPUs (Intel Xeon).", "Our DFT code, r²SCAN single point, 11 runs: from 8 s (6 atoms, 392 k-points, light settings) to 38 s (12 atoms, 196 k-points, spin-polarised, light settings) on 4 vCPUs (AMD EPYC), summing to 3.5 min.", "Our DFT code, r²SCAN single point, 2 runs (12 atoms, 192 k-points, spin-polarised, light settings): 15 to 17 s each on 16 vCPUs (AMD EPYC).", "Our DFT code, r²SCAN relaxation (6 atoms, 441 k-points, 4 steps): 14 s on 4 vCPUs (AMD EPYC).", "Our DFT code, r²SCAN relaxation (6 atoms, 972 k-points, 4 steps): 10 s on 16 vCPUs (AMD EPYC).", "Our DFT code, r²SCAN single point with band energies (6 atoms, 576 k-points, bands at 166 k-points): 23 s on 4 vCPUs (AMD EPYC).", "Our DFT code, r²SCAN single point with density of states (6 atoms, 189 k-points, 1,512-point k-mesh for the density of states): 18 s on 4 vCPUs (AMD EPYC).", "Our DFT code, r²SCAN+SOC single point with density of states (6 atoms, 189 k-points, 1,512-point k-mesh for the density of states): 17 s on 16 vCPUs (AMD EPYC).", "Together these used 34 vCPU-minutes."]}}